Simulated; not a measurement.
{"formula": "CrPd14Au", "space_group": "P4/mmm", "property": "Bader charges", "method": {"name": "r²SCAN, with Bader's analysis of the density", "program": "our DFT code", "known_error": "In our tests on over 100 crystals, our DFT code's and VASP's mean charges of an element differed by 0.01 e in the median, and by about 0.3 e at most, in perchlorates, where our DFT code's match a calculation with all the electrons."}, "notes": ["Sites are numbered by element in the order of the structure's list, and are given only where an element's atoms differ by 0.05 e or more.", "A Bader charge is not an oxidation state: in a salt it's usually smaller, and in an alloy it also counts how the atoms share the space.", "Our own script averages the atoms' charges, and gives any maximum of the density on a bond between two like atoms of a non-metal or metalloid to those atoms.", "Electrons between the atoms, as in an electride, count as an atom's unless the density has a maximum there.", "The values leave out spin–orbit coupling.", "The remaining notes are on the crystal's structure and ground state.", "r²SCAN puts the magnetic metals Cr, Fe and Co too low in energy beside many of their compounds, so one that has been made can seem unstable, most of all where that element is among its competing phases.", "r²SCAN can give a metal moments that are too large, or that the real one lacks, and can choose the wrong order."], "values": {"mean_charges_e": {"Cr": 1.05, "Pd": -0.06, "Au": -0.16}, "charges_of_unlike_sites_e": {"Pd1": 0.0, "Pd2": -0.02, "Pd3": -0.02, "Pd4": -0.11, "Pd5": -0.08}, "mean_basin_volumes_Å3": {"Cr": 10.7, "Pd": 15.2, "Au": 16.8}}, "structure": {"cell": {"a": 5.557, "c": 7.796}, "sites": [["Cr", "1a", 0, 0, 0], ["Pd", "1b", 0, 0, 0.5], ["Pd", "1d", 0.5, 0.5, 0.5], ["Pd", "2e", 0, 0.5, 0.5], ["Pd", "2f", 0, 0.5, 0], ["Pd", "8r", 0.2468, 0.2468, 0.2493], ["Au", "1c", 0.5, 0.5, 0]], "relaxed_in": "r²SCAN", "starting_structure": "a calculated one from the Alexandria database"}, "ground_state": {"method": "r²SCAN", "program": "our DFT code", "energy_above_hull_meV_per_atom": 7, "magnetic_order": "ferrimagnetic"}, "run_times": {"this_property": ["Our DFT code, r²SCAN single point with Bader charges (16 atoms, 1,152 k-points, spin-polarised): 3.1 min on 16 vCPUs (Intel Xeon)."]}}